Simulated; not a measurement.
{"formula": "Y3Au2Ge4", "space_group": "C2/m", "property": "Bader charges", "method": {"name": "r²SCAN, with Bader's analysis of the density", "program": "our DFT code", "known_error": "In our tests on over 100 crystals, our DFT code's and VASP's mean charges of an element differed by 0.01 e in the median, and by about 0.3 e at most, in perchlorates, where our DFT code's match a calculation with all the electrons."}, "notes": ["Sites are numbered by element in the order of the structure's list, and are given only where an element's atoms differ by 0.05 e or more.", "A Bader charge is not an oxidation state: in a salt it's usually smaller, and in an alloy it also counts how the atoms share the space.", "Our own script averages the atoms' charges, and gives any maximum of the density on a bond between two like atoms of a non-metal or metalloid to those atoms.", "Electrons between the atoms, as in an electride, count as an atom's unless the density has a maximum there.", "The values leave out spin–orbit coupling."], "structure": {"cell": {"a": 10.848, "b": 4.352, "c": 8.329, "beta": 102.44}, "sites": [["Y", "2a", 0, 0, 0], ["Y", "4i", 0.335, 0, 0.3307], ["Au", "4i", 0.3782, 0, 0.7087], ["Ge", "4i", 0.0439, 0, 0.3761], ["Ge", "4i", 0.2912, 0, 0.9605]], "relaxed_in": "r²SCAN", "starting_structure": "a calculated one from the Alexandria database"}, "values": {"mean_charges_e": {"Y": 1.76, "Au": -1.33, "Ge": -0.65}, "charges_of_unlike_sites_e": {"Y1": 1.72, "Y2": 1.78, "Ge1": -0.59, "Ge2": -0.71}, "mean_basin_volumes_Å3": {"Y": 16.1, "Au": 26.9, "Ge": 22.5}}, "ground_state": {"method": "r²SCAN", "program": "our DFT code", "energy_above_hull_meV_per_atom": 23, "magnetic_order": "none"}, "run_times": {"this_property": ["Our DFT code, r²SCAN single point with Bader charges (9 atoms, 480 k-points): 11 s on 16 vCPUs (AMD EPYC)."]}}